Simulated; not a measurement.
{"formula": "Ta2MoO6", "space_group": "C2/m", "property": "surface energy and band edges", "of": {"face": "(3 1 0)", "termination": "Mo, with O (out of TaO) at 0.30 Å, O at 0.70 Å, O at 1.11 Å, Ta (out of TaO) at 1.28 Å and O at 1.69 Å beneath it as cut"}, "method": {"name": "r²SCAN on a slab", "program": "dft", "known_error": "Magnets with a gap are untested, and on ten faces of other crystals ionisation energies were on average 0.8 eV too low in r²SCAN and 0.4 eV off in HSE06, and up to 1.7 and 1.1 too low."}, "notes": ["The slab was started in the crystal's magnetic order, and no other was tried at the face.", "The band edges are the crystal's own, and leave out the face's states in the gap.", "The moments are sizes, for each element's outermost atoms, however deep those lie. Each is within a sphere whose radius is about 0.4 of its atom's shortest bond, so a change in that bond at the face changes the value by that alone.", "The cut isn't flat, but goes round some atoms.", "The cut breaks 10.9 Mo–O (2.12 to 2.19 Å) and 2.7 Ta–O (2.01 Å) bonds per nm², for the two new faces together.", "The slab's atoms weren't shaken in DFT, so any distortion that orders the orbitals at the face may have been missed. In our tests with a U on six faces whose ions have a choice of orbitals, shaking lowered two surface energies, by 12 and 23%.", "The slab is bare and stoichiometric. A learned potential (PET-OMat) chose its cut and starting positions, from which r²SCAN relaxed it, with its middle held. A reconstruction may have been missed.", "The values leave out spin–orbit coupling.", "The remaining notes are on the crystal's structure and ground state.", "r²SCAN can choose the wrong magnetic order, or give one to a crystal that really has none."], "caution": "Some of these results are doubtful; see the notes after them.", "values": {"surface_energy_J_per_m2": 1.08, "ionisation_energy_eV": 4.83, "electron_affinity_eV": 4.36, "gap_at_face_eV": 0.3, "filled_surface_states_above_valence_top_eV": 0.17, "tensile_surface_stress_averaged_over_directions_N_per_m": -1.7, "outer_atoms_move_out_from_slab_middle_A": {"Mo": {"least": -0.72, "greatest": -0.48}}, "moment_within_spheres_of_topmost_atoms_μB": {"Mo": {"least": 1.59, "greatest": 2.03}}, "their_moment_within_spheres_in_the_crystal_μB": {"Mo": 1.6}}, "structure": {"cell": {"a": 10.368, "b": 8.918, "c": 5.198, "beta": 118.56}, "sites": [["Ta", "4g", 0, 0.1481, 0], ["Ta", "4h", 0, 0.33, 0.5], ["Mo", "4i", 0.2587, 0, 0.7595], ["O", "4i", 0.1298, 0, 0.3124], ["O", "4i", 0.3835, 0, 0.2398], ["O", "8j", 0.1155, 0.3266, 0.2903], ["O", "8j", 0.1197, 0.1724, 0.792]], "relaxed_in": "r²SCAN", "starting_structure": "a calculated one from the Alexandria database", "slab": {"atoms": 216, "thickness_A": 17.2, "surface_cell": {"a": 10.4, "b": 14.35, "gamma": 80.1}}}, "ground_state": {"method": "r²SCAN", "program": "dft", "energy_above_hull_meV_per_atom": 180, "magnetic_order": "antiferromagnetic"}, "notes_on_the_results": {"notes": ["Relaxing moves Mo atoms by up to 1.1 Å, so the values are of a face that has rearranged, and may no longer end as it was cut.", "HSE06 wasn't run on this slab, and so gives no band edges, but it gives the crystal a gap of 1.17 eV.", "The surface stress isn't converged with thickness: a thinner slab gives -1.5 N/m.", "In r²SCAN+U (U = 2.7 eV on Mo) the crystal has a gap of 0.25 eV. Here it's relaxed and cut without the U, which our slabs keep only for closed shells, or for magnets with a clear gap. The slab's d or f electrons may still have settled in other orbitals than the crystal's, which isn't checked directly.", "Another cut of this face gives 1.13 J/m².", "The remaining notes are on the crystal's structure and ground state.", "The crystal's relaxation began in space group P-31m with 9 atoms in the primitive cell, and didn't keep that symmetry.", "Another structure of this formula, one built by analogy with a form of CrTa₂O₆, in space group P4_2/mnm, lies 93 meV per atom below the crystal.", "The pattern of the opposed spins is in doubt, since the order that was lowest in rougher runs seems to lack a change of structure by which the ground state gained.", "Without a U, the gap in r²SCAN of a compound with moments on an open d shell can be several times too narrow."]}, "run_times": {"this_property": ["The learned potential PET-OMat, first guess at the structure, which DFT may not use (36 atoms): 13 s on 4 vCPUs (AMD EPYC).", "The learned potential PET-OMat, screening and relaxations of candidate slabs, 5 runs: from 9 s (at most 96 atoms) to 16 min (at most 200 atoms, 11 faces) on 16 vCPUs (AMD EPYC), summing to 30 min.", "r²SCAN relaxation in a fixed cell, 12 runs (spin-polarised, cell with vacuum): from 2.5 min (108 atoms, 9 k-points, 9 steps) to 30 min (216 atoms, 6 k-points, 23 steps) on 16 vCPUs (AMD EPYC), summing to 95 min.", "r²SCAN single point, 19 runs (spin-polarised): from 27 s (36 atoms, 72 k-points) to 16 min (216 atoms, 6 k-points, cell with vacuum) on 16 vCPUs, summing to 53 min.", "r²SCAN single point with band energies, 8 runs (spin-polarised): from 11 s (36 atoms, 18 k-points, bands at 1 k-point) to 13 min (216 atoms, 6 k-points, bands at 14 k-points, cell with vacuum) on 16 vCPUs, summing to 51 min.", "HSE06 single point with band energies (36 atoms, 18 k-points, bands at 3 k-points, spin-polarised): 81 s on 16 vCPUs (AMD EPYC).", "HSE06 single point, 4 runs (spin-polarised, cell with vacuum): from 5.9 min (72 atoms, 6 k-points) to 12 min (108 atoms, 4 k-points) on 16 vCPUs (AMD EPYC), summing to 36 min.", "Together these used 71 vCPU-hours.", "These runs were for 6 cuts of its faces together."]}}